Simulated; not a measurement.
{"formula": "Ca4As2N", "space_group": "I4/mmm", "property": "Bader charges", "method": {"name": "r²SCAN, with Bader's analysis of the density", "program": "our DFT code", "known_error": "In our tests on over 100 crystals, our DFT code's and VASP's mean charges of an element differed by 0.01 e in the median, and by about 0.3 e at most, in perchlorates, where our DFT code's match a calculation with all the electrons."}, "notes": ["Sites are numbered by element in the order of the structure's list, and are given only where an element's atoms differ by 0.05 e or more.", "A Bader charge is not an oxidation state: in a salt it's usually smaller, and in an alloy it also counts how the atoms share the space.", "Our own script averages the atoms' charges, and gives any maximum of the density on a bond between two like atoms of a non-metal or metalloid to those atoms.", "Electrons between the atoms, as in an electride, count as an atom's unless the density has a maximum there."], "values": {"mean_charges_e": {"Ca": 1.41, "As": -1.9, "N": -1.84}, "charges_of_unlike_sites_e": {"Ca1": 1.37, "Ca2": 1.45}, "mean_basin_volumes_Å3": {"Ca": 14.1, "As": 44.4, "N": 17.6}}, "structure": {"cell": {"a": 4.631, "c": 15.194}, "sites": [["Ca", "4c", 0, 0.5, 0], ["Ca", "4e", 0, 0, 0.1661], ["As", "4e", 0, 0, 0.3622], ["N", "2a", 0, 0, 0]], "relaxed_in": "r²SCAN", "starting_structure": "a calculated one from the Alexandria database"}, "ground_state": {"method": "r²SCAN", "program": "our DFT code", "energy_above_hull_meV_per_atom": 59, "magnetic_order": "none"}, "run_times": {"this_property": ["Our DFT code, r²SCAN single point with Bader charges (7 atoms, 576 k-points): 16 s on 4 vCPUs (AMD EPYC)."]}}